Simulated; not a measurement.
{"formula": "Zr4Ti2Sn3C3", "space_group": "C2/c", "property": "Bader charges", "method": {"name": "r²SCAN, with Bader's analysis of the density", "program": "our DFT code", "known_error": "In our tests on over 100 crystals, our DFT code's and VASP's mean charges of an element differed by 0.01 e in the median, and by about 0.3 e at most, in perchlorates, where our DFT code's match a calculation with all the electrons."}, "notes": ["A Bader charge is not an oxidation state: in a salt it's usually smaller, and in an alloy it also counts how the atoms share the space.", "Our own script averages the atoms' charges, and gives any maximum of the density on a bond between two like atoms of a non-metal or metalloid to those atoms.", "Electrons between the atoms, as in an electride, count as an atom's unless the density has a maximum there.", "The values leave out spin–orbit coupling."], "values": {"mean_charges_e": {"Zr": 1.61, "Ti": 1.49, "Sn": -0.97, "C": -2.18}, "mean_basin_volumes_Å3": {"Zr": 13.9, "Ti": 10.4, "Sn": 28.0, "C": 14.7}}, "structure": {"cell": {"a": 9.951, "b": 5.743, "c": 14.688, "beta": 103.01}, "sites": [["Zr", "8f", 0.1124, 0.0821, 0.0867], ["Zr", "8f", 0.2205, 0.0836, 0.4132], ["Ti", "8f", 0.0579, 0.4165, 0.9224], ["Sn", "4e", 0, 0.895, 0.25], ["Sn", "8f", 0.1558, 0.4278, 0.2496], ["C", "4c", 0.25, 0.25, 0], ["C", "8f", 0.0805, 0.2586, 0.5]], "relaxed_in": "r²SCAN", "starting_structure": "a calculated one from the Open Quantum Materials Database"}, "ground_state": {"method": "r²SCAN", "program": "our DFT code", "energy_above_hull_meV_per_atom": 24, "magnetic_order": "none"}, "run_times": {"this_property": ["Our DFT code, r²SCAN single point with Bader charges (24 atoms, 243 k-points): 75 s on 16 vCPUs (Intel Xeon)."]}}